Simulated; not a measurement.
{"formula": "Mg2RhBi", "space_group": "P4/mmm", "property": "plasma frequency and Fermi velocity", "method": {"name": "r²SCAN", "program": "The DFT code and BoltzTraP2 26.3.1", "known_error": "In our tests on 28 metals, its plasma frequencies missed the measured ones by 13% in the median and were mostly too high, most of all in the magnets Fe and FeSn, at 1.7 and 2.6 times the measured."}, "notes": ["BoltzTraP2 interpolated the bands from 234 irreducible k-points. The sums over the Fermi surface are at 300 K, without spin–orbit coupling. The plasma frequency is Drude's, unscreened. All electrons are taken to have one mean free path λ, which isn't calculated. Correlations that make electrons heavier are left out."], "structure": {"cell": {"a": 3.228, "c": 7.847}, "sites": [["Mg", "2g", 0, 0, 0.1824], ["Rh", "1c", 0.5, 0.5, 0], ["Bi", "1d", 0.5, 0.5, 0.5]], "relaxed_in": "r²SCAN", "starting_structure": "a calculated one from the Alexandria database"}, "values": {"plasma_frequency_eV": 6.88, "rms_fermi_velocity_1e5_m_per_s": 10.4, "resistivity_times_mean_free_path_1e-16_ohm_m2": 12.2, "lowest_plasma_frequency_eV": 5.6, "highest_plasma_frequency_eV": 7.43, "resistivity_times_mean_free_path_along_best_axis_1e-16_ohm_m2": 11.3, "resistivity_times_mean_free_path_along_worst_axis_1e-16_ohm_m2": 14.7}, "ground_state": {"method": "r²SCAN", "program": "dft", "energy_above_hull_meV_per_atom": 94, "magnetic_order": "none"}, "notes_on_the_results": {"notes": ["The plasma frequency is 7.43 eV in the ab plane and 5.60 along c, with a root mean square of 6.88. On their own k-mesh, these sums have 0.34 states per eV and atom at the Fermi level.", "The resistivity times λ is 11.3 × 10⁻¹⁶ Ω m² in the ab plane and 14.7 along c, with a harmonic mean of 12.2."]}, "run_times": {"this_property": ["r²SCAN single point with band energies, 3 runs (4 atoms, 576 k-points): from 8 s (bands at 93 k-points) to 12 s (bands at 320 k-points) on 4 vCPUs (AMD EPYC), summing to 31 s.", "BoltzTraP2, band interpolation and Boltzmann transport, 2 runs (4 atoms, 4 bands): 9 s (93 irreducible k-points) and 10 s (234 irreducible k-points) on 4 vCPUs (Intel Xeon).", "Together these used 3.3 vCPU-minutes."]}}